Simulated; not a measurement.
{"subject": "2H-MoS₂ with Ta on 12.5% of the Mo sites (2.3×10²¹ cm⁻³)", "series": ["Dopants on 12.5% of the Mo sites of 2H-MoS₂ (2.3×10²¹ cm⁻³)", "Ta on Mo in 2H-MoS₂"], "host": {"name": "2H-MoS₂", "space_group": "P6_3/mmc", "conventional_vectors_ang": {"a": [3.173, 0.0, 0.0], "b": [-1.587, 2.748, 0.0], "c": [0.0, 0.0, 12.436]}, "about": "Its lattice was relaxed beforehand in our DFT code, with r²SCAN+rVV10. It's the bulk layered crystal, and not a monolayer. Where the cell has several layers, only one holds a dopant.", "conduction_edge_at": "0.53 of the way from Γ to K", "valence_edge_at": "Γ"}, "cell": {"about": "One neutral dopant in a periodic cell with the undoped lattice, so the dopants form an ordered array, all of them substitutional, with no pairs, clusters or compensating defects. It doesn't show whether so much can be dissolved, or how much of it would be active in a real sample. In particular, one neutral dopant can't form a negative DX centre by taking another's electron.", "formula": "Mo7S16Ta", "nearest_dopants_apart_ang": 6.3, "vectors_ang": [[3.173, -5.496, 0.0], [-3.173, -5.496, 0.0], [0.0, 0.0, -12.436]]}, "structure": {"method": "r²SCAN+rVV10 in VASP 6.6.1 (our patched build), on a k-mesh of 4×4×4, shifted off Γ, with our own optimiser. PBEsol first relaxed 6 starts with no symmetry in a cell of 72 atoms: the dopant on its site, with its neighbours moved out or in, with a bond broken in either of two ways, and shaken. r²SCAN+rVV10 then relaxed the lowest few there, each with the symmetry that it nearly had, and the best once more with no symmetry and a bond stretched. The lowest, and up to three others that might be lower at this concentration, were then relaxed in this cell. A form with less symmetry is taken only if it's lower by about 0.03 eV. In r²SCAN+rVV10, a dopant whose valence differs from the replaced atom's began with a moment, and unless one is given lost it, or was lower without it. A hybrid's own relaxation, which wasn't run, might trap a carrier that this leaves free.", "site": "Mo site, beside 6 S", "point_group": "-6m2", "keeps_the_site's_symmetry": true, "dopant's_move_ang": 0.0, "bonds_ang": ["S 2.427", "S 2.427", "S 2.427", "S 2.427", "S 2.427", "S 2.427"], "the_replaced_atom's_bonds_ang": ["S 2.405", "S 2.405", "S 2.405", "S 2.405", "S 2.405", "S 2.405"], "atoms_near_the_dopant_ang": ["Ta 0.000 0.000 0.000", "S 0.000 1.853 1.567", "S 0.000 1.853 -1.567", "S -1.605 -0.927 1.567", "S -1.605 -0.927 -1.567", "S 1.605 -0.927 1.567", "S 1.605 -0.927 -1.567"]}, "lattice_strain": {"method": "r²SCAN+rVV10 in VASP 6.6.1 (our patched build): the doped cell's stress, less the undoped cell's and corrected for the plane waves' cutoff and the forces left on its atoms, over the host's stiffness. This is the strain that would free the cell, to first order, averaged over the dopant's orientations. It includes the free carriers' own effect. The bands below are at the undoped lattice, and the gap's further change is the undoped host's under this strain, in r²SCAN+rVV10.", "known_error": "Against measured lattices, for 17 dopants in Si, Ge, diamond, GaAs, GaSb and two oxides, the median error in the strain over the dopants' density was 0.25 Å³, or 9%, with every sign right, which passed our check. In those oxides, Nb's in SrTiO₃ was 1% too large, and Sn's in In₂O₃ 37% too small. It has no layered host.", "mean_linear_strain_percent": 0.094, "by_axis_percent": {"across c": 0.846, "along c": -1.411}, "linear_strain_over_the_dopants'_density_ang3": 0.41, "gap's_further_change_eV": -0.091}, "bands": {"method": "Each method is a self-consistent run in VASP 6.6.1 (our patched build) on the structure above, with a Gaussian smearing of 0.08 eV and no spin–orbit coupling. Our own script unfolds its orbitals by projecting them on the host's Bloch states. A doped cell's band edge is where most of the weight of the host's edge state has gone, so the dopant's own states may lie in the gap beyond it. Where the dopant splits degenerate states, an edge or valley is the mean of those that fold onto one k-point of the cell. Changes are from the same cell with no dopant, and an edge's own shift is against the mean potential at the cores of the host's atoms beyond the dopant's neighbours. A share on an atom is that of the weight within all the atoms' spheres. Carriers count as free where over half of their orbital (or 35%, if that gives a whole number of them) lies on the host's few states nearest the edge, or nearly all on its nearest dozen, and the edge itself holds some. Two filled orbitals that share one such state evenly count as one. The plane waves reach 330 eV, with the PAW files Mo_sv, S_GW and Ta_pv. The undoped host's Fermi surface for that many carriers comes from fine k-meshes of its primitive cell, in the same method, at 0 K, and gives the rigid bands' values. The unfolded band's shift and slope at 4 pairs of k-points then give the values with the dopant, and those with the same carriers in a uniform background in its place. Those points lie away from the array's Bragg planes, on HSE06's surface for the nearest of 0.5, 1, 2 or 3 carriers in the cell. An ordered array also slows an orbital just by mixing in the host's states that it folds nearby, as a random alloy wouldn't. So the slope is divided by that which the same mixture of up to 14 of the nearest would have in the rigid bands. The Fermi level and the edges keep the array's repulsion between those states, except among nearly level ones, whose mean is taken. The optical mass is ne²/ε₀ωp², with ωp unscreened, so a measured plasma edge lies lower by about √ε∞. It has no enhancement by phonons. None of these functionals has the carriers' dynamical screening, which narrows a real doped crystal's gap, and only the hybrid has part of their exchange.", "known_error": "The masses missed our check against measured plasma energies: for 10 pairs of host and dopant, HSE06's median error was 32%, and the meta-GGAs' 19 to 34%. In HSE06, Mo in In₂O₃ got no mass, and counts as a miss. P in Ge was within 1%, Sn in In₂O₃ about 10% too light, C in GaAs 45% too heavy, and Nb in SrTiO₃ 65% too light. Two labs' masses for Al in ZnO themselves differ by a factor of 1.8. The rise of the absorption edge, or of the Fermi level over the valence edge, missed our check: for 10 donors in oxides and GaN, HSE06's was always above the measured one, by a median of 0.24 eV, or 82%, and the meta-GGAs' by 0.23 to 0.29 eV. It had the right order in 39 of the 41 pairs of one lab's samples that differ by over 0.05 eV. The gap's narrowing by carriers missed our check: for Si in β-Ga₂O₃ and Zn in GaAs, HSE06 gave only about 12% of that inferred from measurements, and the meta-GGAs about 5%. In our tests on F in ZnO and Al in Si, a cutoff of 620 eV with finer grids moved the meta-GGAs' change of gap, Fermi level and mass by at most 1%. For Al in 54 atoms of Si, a finer k-mesh moved HSE06's by 3%, 1% and under 1%. The array's shape matters. For 147 dopants in two shapes of cell, scaled to one concentration, r²SCAN's change of gap differed by a median of 0.012 eV (28% of it), and for one in ten by over 0.04 eV, or more than its own size. Between two shapes of cell, for 120 donors and acceptors in r²SCAN, the dopant's effect on the Fermi level differed by a median of 0.006 eV (2% of its depth), and for one in ten by over 0.04 eV (9%). Its effect on the mass differed by under 4% of the mass for nine in ten. ", "HSE06, a screened hybrid": {"k_mesh": "3×3×3, through Γ", "spin": "It was run without spin.", "outcome": "Each dopant gives 1 free hole to the host's valence band, or 2.3×10²¹ cm⁻³.", "undoped_gap_eV": 1.489, "gap_change_eV": -0.21, "conduction_edge": {"shift_eV": 0.108, "weight_kept_percent": 92, "on_the_dopant_percent": 1.5, "split_between": [{"shift_eV": 0.073, "weight_percent": 70}, {"shift_eV": 0.19, "weight_percent": 20}]}, "valence_edge": {"shift_eV": 0.319, "weight_kept_percent": 90, "on_the_dopant_percent": 8.4, "split_between": [{"shift_eV": -0.88, "weight_percent": 7}, {"shift_eV": 0.319, "weight_percent": 90}]}, "next_valleys": [{"band": "conduction", "at": "K", "from_the_edge_when_undoped_eV": 0.002, "change_eV": null}], "free_holes": {"with_the_dopant": {"optical_mass_in_electron_masses": 0.823, "unscreened_plasma_energy_eV": 1.96}, "undoped_in_a_uniform_background": {"gap_change_eV": -0.072, "fermi_level_below_the_valence_edge_eV": 0.745, "optical_mass_in_electron_masses": 0.859, "unscreened_plasma_energy_eV": 1.92}, "undoped_with_rigid_bands": {"fermi_level_below_the_valence_edge_eV": 0.717, "optical_mass_in_electron_masses": 0.877, "optical_mass_by_axis": {"across c": 0.785, "along c": 1.15}, "unscreened_plasma_energy_eV": 1.9, "states_at_the_fermi_level_per_eV_cm3": 9.9e+21}}, "band_at_the_fermi_surface": {"slope_over_the_undoped_band's": 1.07, "at_each_pair_of_k_points": [1.07, 1.07, 1.06], "with_only_the_seven_nearest_put_down_to_the_array": 1.06, "with_the_array's_own_slowing": 0.84, "weight_kept_percent": 80, "on_the_dopant_percent": 3.4, "mostly_in_its_shell": "d", "on_the_replaced_atom_when_undoped_percent": 7.7}, "notes": ["At some of the sampled k-points the unfolded band isn't well defined, and the values rest on the others.", "It's given no Fermi level with the dopant, since in such layered cells the sampled k-points often disagree with the cell's own k-mesh. Its mass rests on the same points, and so is uncertain."]}, "r²SCAN, a meta-GGA": {"k_mesh": "6×6×6, shifted off Γ", "spin": "It was run without spin.", "outcome": "Each dopant gives 1 free hole to the host's valence band, or 2.3×10²¹ cm⁻³.", "undoped_gap_eV": 1.03, "gap_change_eV": -0.13, "conduction_edge": {"shift_eV": 0.1, "weight_kept_percent": 89, "on_the_dopant_percent": 1.3, "split_between": [{"shift_eV": 0.078, "weight_percent": 69}, {"shift_eV": 0.169, "weight_percent": 20}]}, "valence_edge": {"shift_eV": 0.231, "weight_kept_percent": 91, "on_the_dopant_percent": 8.4}, "next_valleys": [{"band": "conduction", "at": "K", "from_the_edge_when_undoped_eV": 0.064, "change_eV": null}], "free_holes": {"with_the_dopant": {"optical_mass_in_electron_masses": 0.921, "unscreened_plasma_energy_eV": 1.86}, "undoped_in_a_uniform_background": {"gap_change_eV": 0.022, "fermi_level_below_the_valence_edge_eV": 0.7, "optical_mass_in_electron_masses": 0.975, "unscreened_plasma_energy_eV": 1.81}, "undoped_with_rigid_bands": {"fermi_level_below_the_valence_edge_eV": 0.709, "optical_mass_in_electron_masses": 0.96, "optical_mass_by_axis": {"across c": 0.884, "along c": 1.16}, "unscreened_plasma_energy_eV": 1.82, "states_at_the_fermi_level_per_eV_cm3": 8.5e+21}, "rigid_bands'_change_with_spin_orbit_coupling": {"fermi_level's_depth_eV": -0.013, "optical_mass_percent": 0}}, "band_at_the_fermi_surface": {"slope_over_the_undoped_band's": 1.04, "at_each_pair_of_k_points": [1.05, 1.04, 1.04], "with_only_the_seven_nearest_put_down_to_the_array": 1.04, "with_the_array's_own_slowing": 0.82, "weight_kept_percent": 80, "on_the_dopant_percent": 3.5, "mostly_in_its_shell": "d", "on_the_replaced_atom_when_undoped_percent": 7.7}, "notes": ["At some of the sampled k-points the unfolded band isn't well defined, and the values rest on the others.", "It's given no Fermi level with the dopant, since the sampled k-points put it 0.84 eV into the band, but the cell's own k-mesh 0.62 eV."]}, "TASK, a meta-GGA made for band gaps": {"k_mesh": "6×6×6, shifted off Γ", "spin": "It was run without spin.", "outcome": "Each dopant gives 1 free hole to the host's valence band, or 2.3×10²¹ cm⁻³.", "undoped_gap_eV": 1.225, "gap_change_eV": -0.167, "conduction_edge": {"shift_eV": 0.087, "weight_kept_percent": 87, "on_the_dopant_percent": 0.9, "split_between": [{"shift_eV": 0.065, "weight_percent": 66}, {"shift_eV": 0.149, "weight_percent": 20}]}, "valence_edge": {"shift_eV": 0.253, "weight_kept_percent": 89, "on_the_dopant_percent": 8.7, "split_between": [{"shift_eV": -0.827, "weight_percent": 8}, {"shift_eV": 0.253, "weight_percent": 89}]}, "next_valleys": [{"band": "conduction", "at": "K", "from_the_edge_when_undoped_eV": -0.072, "change_eV": null}], "free_holes": {"with_the_dopant": {"optical_mass_in_electron_masses": 0.894, "unscreened_plasma_energy_eV": 1.89}, "undoped_in_a_uniform_background": {"gap_change_eV": 0.017, "fermi_level_below_the_valence_edge_eV": 0.735, "optical_mass_in_electron_masses": 0.943, "unscreened_plasma_energy_eV": 1.84}, "undoped_with_rigid_bands": {"fermi_level_below_the_valence_edge_eV": 0.741, "optical_mass_in_electron_masses": 0.935, "optical_mass_by_axis": {"across c": 0.852, "along c": 1.16}, "unscreened_plasma_energy_eV": 1.84, "states_at_the_fermi_level_per_eV_cm3": 8.1e+21}}, "band_at_the_fermi_surface": {"slope_over_the_undoped_band's": 1.05, "at_each_pair_of_k_points": [1.05, 1.05, 1.04], "with_only_the_seven_nearest_put_down_to_the_array": 1.04, "with_the_array's_own_slowing": 0.79, "weight_kept_percent": 78, "on_the_dopant_percent": 3.5, "mostly_in_its_shell": "d", "on_the_replaced_atom_when_undoped_percent": 8.0}, "notes": ["At some of the sampled k-points the unfolded band isn't well defined, and the values rest on the others.", "It's given no Fermi level with the dopant, since the sampled k-points put it 0.90 eV into the band, but the cell's own k-mesh 0.65 eV.", "In this method the undoped conduction band has another state 0.07 eV further into the gap than the edge that is followed, and so a narrower gap than is given."]}, "LAK, a meta-GGA made for gaps and bonding": {"k_mesh": "6×6×6, shifted off Γ", "spin": "It was run without spin.", "outcome": "Each dopant gives 1 free hole to the host's valence band, or 2.3×10²¹ cm⁻³.", "undoped_gap_eV": 1.08, "gap_change_eV": -0.143, "conduction_edge": {"shift_eV": 0.101, "weight_kept_percent": 89, "on_the_dopant_percent": 1.2, "split_between": [{"shift_eV": 0.076, "weight_percent": 68}, {"shift_eV": 0.168, "weight_percent": 21}]}, "valence_edge": {"shift_eV": 0.244, "weight_kept_percent": 90, "on_the_dopant_percent": 8.3, "split_between": [{"shift_eV": -0.823, "weight_percent": 8}, {"shift_eV": 0.244, "weight_percent": 90}]}, "next_valleys": [{"band": "conduction", "at": "K", "from_the_edge_when_undoped_eV": 0.039, "change_eV": null}], "free_holes": {"with_the_dopant": {"optical_mass_in_electron_masses": 0.925, "unscreened_plasma_energy_eV": 1.85}, "undoped_in_a_uniform_background": {"gap_change_eV": 0.011, "fermi_level_below_the_valence_edge_eV": 0.716, "optical_mass_in_electron_masses": 0.976, "unscreened_plasma_energy_eV": 1.8}, "undoped_with_rigid_bands": {"fermi_level_below_the_valence_edge_eV": 0.719, "optical_mass_in_electron_masses": 0.966, "optical_mass_by_axis": {"across c": 0.898, "along c": 1.14}, "unscreened_plasma_energy_eV": 1.81, "states_at_the_fermi_level_per_eV_cm3": 8e+21}}, "band_at_the_fermi_surface": {"slope_over_the_undoped_band's": 1.04, "at_each_pair_of_k_points": [1.05, 1.05, 1.04], "with_only_the_seven_nearest_put_down_to_the_array": 1.04, "with_the_array's_own_slowing": 0.8, "weight_kept_percent": 78, "on_the_dopant_percent": 3.6, "mostly_in_its_shell": "d", "on_the_replaced_atom_when_undoped_percent": 7.9}, "notes": ["At some of the sampled k-points the unfolded band isn't well defined, and the values rest on the others.", "It's given no Fermi level with the dopant, since the sampled k-points put it 0.86 eV into the band, but the cell's own k-mesh 0.63 eV."]}, "agreement": "The methods agree on the number of free carriers. At the undoped lattice the gap narrows in HSE06, r²SCAN, TASK and LAK. Against the rigid bands', the optical mass changes by no more than 8% in HSE06, r²SCAN, TASK and LAK."}, "repeat_in_a_second_code": {"method": "This case was drawn to be run in PBEsol in both VASP and Quantum ESPRESSO 7.5 (PseudoDojo's norm-conserving potentials, at 90 Ry), on the same structure and k-points. That tests the programs and potentials, and not the functional or our unfolding, since both take VASP's weights. Nor are these strains predictions, as the atoms aren't at rest in PBEsol.", "gap_change_eV": {"VASP": -0.102, "Quantum ESPRESSO": -0.102, "difference_percent": 0}, "valence_band's_slope_over_the_undoped_one's": {"VASP": 1.046, "Quantum ESPRESSO": 1.045, "difference_percent": 0}, "linear_strain_over_the_dopants'_density_ang3": {"VASP": 0.47, "Quantum ESPRESSO": 0.34, "difference_percent": -28}}, "run_times": ["PBEsol bands of the doped cell in Quantum ESPRESSO (24 atoms): 249 s on 32 vCPUs (AMD EPYC).", "PBEsol bands of the undoped cell in Quantum ESPRESSO (24 atoms): 210 s on 32 vCPUs (AMD EPYC)."]}